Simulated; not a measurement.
{"formula": "RbIn5S8", "space_group": "C2/m", "property": "point defect", "of": {"defect": "F on S's site", "site": ["S", "4i", 0.3345, 0, 0.0209]}, "method": {"name": "HSE06 supercell at one k-point, with the atoms held where r²SCAN left them after a search in PBEsol, and corrected for its size", "program": "VASP 6.6.1, with our DFT code for the band gap and the permittivities, and pydefect 0.10.1 for the correction"}, "notes": ["Only the nearest neighbours are listed, so longer bonds may be left out.", "A shallow level's depth isn't the hybrid's own, since the model takes its mass and permittivity from the study in r²SCAN.", "The remaining notes are on the crystal's structure and ground state.", "The gap in r²SCAN is typically 20 to 30% too narrow, by our tests."], "structure": {"cell": {"a": 19.122, "b": 3.883, "c": 9.346, "beta": 103.11}, "sites": [["Rb", "2a", 0, 0, 0], ["In", "2d", 0, 0.5, 0.5], ["In", "4i", 0.1484, 0, 0.4224], ["In", "4i", 0.2111, 0, 0.8389], ["S", "4i", 0.0837, 0, 0.6313], ["S", "4i", 0.2634, 0, 0.3469], ["S", "4i", 0.3345, 0, 0.0209], ["S", "4i", 0.4264, 0, 0.705]], "relaxed_in": "r²SCAN", "starting_structure": "a calculated one from the Materials Project"}, "values": {"host_band_gap_eV": 2.33, "stable_charges": [1, 0], "further_charges_may_be_stable": true, "transition_levels": [{"charges": "+1/0", "above_valence_band_eV": 2.33, "below_conduction_band_eV": 0.0, "kind": "shallow donor"}]}, "ground_state": {"method": "r²SCAN", "program": "our DFT code", "energy_above_hull_meV_per_atom": 0, "magnetic_order": "none"}, "notes_on_the_results": {"notes": ["Charges from +1 to −1 were calculated, in a supercell of 56 atoms whose images lie 11.2 Å apart. There, at one mean-value k-point, away from Γ, VASP relaxed 13 defect structures with PBEsol, and then, with r²SCAN, the best at each charge that the defect held. A relaxation stops, often at its first step in the second functional, once it is predicted to gain under 4 meV more in the first or 8 meV in the second, and that gain is counted. One that runs out of steps may have up to 50 meV left. The size correction (after Kumagai and Oba) uses a static permittivity of 16 to 29 by axis. Of three sites it is on the one that is lowest at a charge of +1, by 0.01 and 0.16 eV in PBEsol. Its other charges were started only there, and on another site its levels may differ. Of the four sites that S has, only three were calculated.", "VASP then ran HSE06 on four of the defect's structures and on the perfect cell, with the atoms held. Those are the states that were stable in r²SCAN or might become so, and the hybrid hasn't tested any other charge. The valence-band top is the perfect cell's highest level, moved by r²SCAN's step from its k-point to the true top, and the gap of 2.3 eV is HSE06's by our DFT code.", "As the Fermi level rises through the gap, the defect's charge goes from +1 to 0. (+1/0) is shallow: no deeper state of its electron was found, and a hydrogen-like model with a calculated band mass of 0.21 free-electron masses binds it by under 0.01 eV. No negative state was found to be stable in the gap (but no starting structure put a second electron into the first one's distortion).", "Counting from the valence-band top, the study from r²SCAN's energies, in the same gap, has (+1/0) at 2.29 eV. That study's energy at a charge of 0 isn't plain r²SCAN's, whose self-interaction tends to spread a carrier. The trapped electron's energy is taken from its orbital, as calculated in the same structure without that carrier. Not all of that study's levels are settled.", "At a charge of +1, it has 3 In at 2.31 to 2.41 Å, where S had 3 In at 2.59 Å, and lies 0.7 Å off the site."], "on_the_method": {"known_error": "Twenty donors' levels were 0.13 eV from measured ones on average, but the eight deeper than 0.1 eV were 0.3 off and the worst 1.2."}}, "run_times": {"this_property": ["Our DFT code, r²SCAN single point (14 atoms, 24 k-points): 11 s on 4 vCPUs (Intel Xeon).", "Our DFT code, HSE06 single point with band energies (14 atoms, 36 k-points, bands at 3 k-points): 2.3 min on 16 vCPUs (Intel Xeon).", "Our DFT code, r²SCAN single point with band energies (14 atoms, 60 k-points, bands at 4 k-points): 16 s on 4 vCPUs (Intel Xeon).", "Our DFT code, r²SCAN DFPT Γ-point phonons, permittivity and Born charges with their ground state (14 atoms, 60 k-points, further k-points of its own for the field's response): 54 s on 16 vCPUs (AMD EPYC).", "Our DFT code, r²SCAN DFPT Γ-point phonons with their ground state (14 atoms, 192 k-points): 65 s on 16 vCPUs (AMD EPYC).", "pydefect, finite-size charge corrections, 18 runs: 2 to 3 s each on 4 vCPUs, summing to 38 s.", "Its runs, timed or not, include those on the perfect crystal, and the semilocal search for the defect's structures."]}}